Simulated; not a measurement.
{"formula": "LaIr4Sn6", "space_group": "I-42m", "property": "Mössbauer parameters", "of": {"nucleus": "193Ir"}, "method": {"name": "r²SCAN", "program": "dft", "known_error": "These runs use's own PAW data, which differ from the ground state's."}, "notes": ["Spin–orbit coupling is left out, which can move the gradients at and beside Ir and Sn. In our tests it moved some heavy elements' by next to nothing, and Bi's in Bi₂Se₃ by over half."], "structure": {"cell": {"a": 7.061, "c": 9.658}, "sites": [["La", "2a", 0, 0, 0], ["Ir", "8i", 0.185, 0.185, 0.4193], ["Sn", "4c", 0, 0.5, 0], ["Sn", "8i", 0.1665, 0.1665, 0.698]], "relaxed_in": "r²SCAN", "starting_structure": "a calculated one from the Alexandria database"}, "values": {"sites": {"Ir": {"isomer_shift_mm_per_s": -0.71, "quadrupole_splitting_mm_per_s": -1.13, "Vzz_1e21_V_per_m2": -7.0, "asymmetry": 0.56, "Vzz_axis": "at 61° to its shortest bond (to Sn)"}}}, "ground_state": {"method": "r²SCAN", "program": "dft", "energy_above_hull_meV_per_atom": 0, "magnetic_order": "none"}, "notes_on_the_results": {"notes": ["The parameters are for atoms at rest. Velocities are for the γ ray of 73 keV. The splitting has the sign of eQVzz, for the ground level's tabulated quadrupole moment Q of +751 mb (Stone, IAEA, INDC(NDS)-0833, 2021).", "At Ir, a coarser mesh of k-points changes the quadrupole splitting by 0.06 mm/s.", "By Löwdin's projections in the DFT code, Ir's d orbitals hold 8.20 electrons, and dxy + dx²−y² − (dxz + dyz)/2 − dz² is −0.13, with z along the axis of Vzz. These counts move charge from anions to cations, so they compare only between sites with like neighbours, and to about 0.03 electron. A positive imbalance makes Vzz more positive, but uneven p orbitals, which aren't counted, often outweigh it.", "The isomer shift is against Ir metal, from the density at the nucleus by a straight line that is fitted to the measured shifts of 7 sites. So few sites make the known error itself unsure, and five of them are complex ions, which we calculated in salts of our own choice."]}, "run_times": {"this_property": ["r²SCAN single point with electric field gradients (11 atoms, 9×9×9 k-mesh): 59 s on 4 vCPUs (Intel Xeon).", "r²SCAN single point with electric field gradients on a coarser k-mesh as a check (11 atoms, 7×7×7 k-mesh): 56 s on 4 vCPUs (Intel Xeon).", "r²SCAN single point (11 atoms, 7×7×7 k-mesh): 57 s on 4 vCPUs (Intel Xeon).", "Together these used 11 vCPU-minutes."]}}